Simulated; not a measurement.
{"formula": "CrB", "space_group": "Cmcm", "property": "core-level shift in X-ray photoemission", "of": {"line": "B 1s", "reference": "ZrB₂, in space group 191"}, "method": {"name": "r²SCAN without spin–orbit coupling, with a core electron lifted to the Fermi level on one atom in a supercell of 48 atoms, and the valence electrons relaxed (ΔSCF). Our own script subtracts the reference crystal's result", "program": "VASP 6.6.1", "known_error": "Our only tests on magnets were ten lines of Fe, Co, Ni, NiO, Co₃Sn₂S₂, CuBi₂O₄ and VN (to which r²SCAN gives moments), of which divalent Cu's lay 1.5 eV below the measured one, and the others from 0.7 below to 0.4 above, while in ionic oxides without moments most lines were about 1 eV too high."}, "notes": ["The spins were started in the crystal's antiferromagnetic order. The reference, ZrB₂, is calculated with no moments allowed, so any shift includes what the moments themselves do.", "A positive shift is a higher binding energy than the reference's. The initial-state part is from the level's depth in the ground state, and the screening part is positive where the hole is screened less well than in the reference. Satellites, vibrations and surfaces are left out.", "The level's depth is from the crystal's own cell, and the screening part from two runs of the supercell with the same settings, with the hole and without. There the hole's atom is a species of its own, and the others may have softer PAW files.", "The reference was calculated at its measured structure.", "The remaining notes are on the crystal's structure and ground state.", "A real form can lie above another if it is made at high pressure or temperature. DFT can also misrank two forms, as r²SCAN puts rutile above anatase, and hcp Co above bcc.", "r²SCAN puts the magnetic metals Cr, Fe and Co too low in energy beside many of their compounds, so one that has been made can seem unstable, most of all where that element is among its competing phases."], "caution": "The crystal's structure or ground state is in some doubt; see the notes after the results.", "values": {"binding_energy_from_the_fermi_level_eV": 187.68, "binding_energy_shift_eV": -0.22, "initial_state_part_eV": -0.1, "screening_part_eV": -0.12, "counted_from": "the Fermi level", "reference_counted_from": "the Fermi level"}, "structure": {"cell": {"a": 2.905, "b": 7.815, "c": 2.912}, "sites": [["Cr", "4c", 0, 0.1453, 0.25], ["B", "4c", 0, 0.4351, 0.25]], "relaxed_in": "r²SCAN", "starting_structure": "a measured one from the Crystallography Open Database"}, "ground_state": {"method": "r²SCAN", "program": "our DFT code", "energy_above_hull_meV_per_atom": 7, "magnetic_order": "antiferromagnetic"}, "notes_on_the_results": {"notes": ["The remaining notes are on the crystal's structure and ground state.", "The crystal lies 7 meV per atom above another structure of this formula, one from the Materials Project in space group I4_1/amd.", "DFT often gives a metal weak moments that the real one lacks, so this one's may not be real."]}, "run_times": {"this_property": ["VASP, r²SCAN ground state with its core levels, 2 runs: 29 s (3 atoms, 8,379 k-points) and 6.5 min (8 atoms, 1,470 k-points, spin-polarised) on 16 vCPUs.", "VASP, r²SCAN ΔSCF core-level binding energy from a ground state and a core-hole run, 2 runs: 12 min (48 atoms, 60 k-points, spin-polarised) and 12 min (81 atoms, 48 k-points) on 16 vCPUs (AMD EPYC).", "Together these used 8.4 vCPU-hours.", "Its runs, timed or not, include those on its reference."]}}